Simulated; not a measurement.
{"formula": "AlPO4", "space_group": "P6_222", "property": "second-order optical susceptibility", "method": {"name": "the symmetry of the structure as r²SCAN relaxed it, within 0.03 Å", "program": "dft", "known_error": "It is exact for that structure, but the relaxation can lose a weak distortion, and can't find one that the starting structure's symmetry forbids."}, "notes": ["It is zero at low frequency, since the point group allows only d₁₄ = −d₂₅, which Kleinman's symmetry forbids there. At higher frequencies d₁₄ needn't be zero.", "The remaining notes are on the crystal's structure and ground state.", "A real form can lie above another if it is made at high pressure or temperature. DFT can also misrank two forms, as r²SCAN puts rutile above anatase, and hcp Co above bcc.", "The gap in r²SCAN is typically 20 to 30% too narrow, by our tests."], "caution": "Some of these results are doubtful; see the notes after them.", "values": {"powder_d_pm_per_V": 0.0, "largest_d_with_pump_and_harmonic_polarised_alike_pm_per_V": 0.0}, "structure": {"cell": {"a": 5.122, "c": 11.27}, "sites": [["Al", "3c", 0.5, 0, 0], ["P", "3d", 0.5, 0, 0.5], ["O", "12k", 0.1939, 0.4203, 0.2441]], "relaxed_in": "r²SCAN", "starting_structure": "a measured one from the Crystallography Open Database"}, "ground_state": {"method": "r²SCAN", "program": "dft", "energy_above_hull_meV_per_atom": 14, "magnetic_order": "none"}, "notes_on_the_results": {"notes": ["A vibration at Γ is imaginary, at 75i cm⁻¹, so in r²SCAN the crystal would distort, unless zero-point motion or heat holds it. The values are for the structure as it stands.", "The remaining notes are on the crystal's structure and ground state.", "Its volume ends 5% larger than in the measured structure from which it began, which is beyond the usual error.", "The crystal lies 14 meV per atom above another structure of this formula, a measured one (COD 9010367) in space group P3_121."]}}